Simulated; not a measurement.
{"formula": "ScIrGe", "space_group": "P-62m", "property": "orbital make-up of the electronic states", "method": {"name": "r²SCAN, with Löwdin's projections of the states", "program": "our DFT code", "known_error": "In our tests on 61 crystals, our DFT code and VASP agreed within 0.05 eV on a centre and 1 point on a share nine times in ten, but another choice of orbitals often changes a share by 10 to 60% of itself, and typically moves a centre by 0.1 eV, or by 0.3 for an early metal's d and 0.7 for a metal's p."}, "notes": ["Our DFT code projects the states on free atoms' orbitals, made orthogonal by Löwdin's method, and our own script averages over energy, so counts and shares are approximate.", "A shell's centre is the mean energy of the middle 80% of its filled states, over all its element's atoms, and its marks are the means around their 10% and 90% points. Its count includes its share of the bonds, so a formally empty shell has one too.", "Energies are from the Fermi level, and states are counted down to −12 eV, or −17 for Sc 3d, Ge 4s and Ge 4p. A shell may have gaps between its marks, so its centre is a mean and needn't be a level. Weight in a distant band can pull a mark far out, and the centre too.", "Densities of states are of both spins, and are converged to about 5%, except beside narrow peaks and in dips. Those at the Fermi level are averaged over about 0.1 eV, so beside a steep edge they take in its tail.", "The rest of the states lies in shells that aren't named, such as most elements' outer s, or in no orbital, as between the atoms. Most metals' empty p shells aren't projected on, so their neighbours' counts and shares take in part of that weight.", "The d shell of Sc is wide enough to take in part of the neighbours' states, so its weight in the filled states and at the Fermi level can be too high.", "These states are calculated without spin–orbit coupling, which would split Ir 5d."], "caution": "The crystal's structure or ground state is in some doubt; see the notes after the results.", "structure": {"cell": {"a": 6.638, "c": 3.868}, "sites": [["Sc", "3f", 0.4184, 0, 0], ["Ir", "3g", 0.7544, 0, 0.5], ["Ge", "1a", 0, 0, 0], ["Ge", "2d", "1/3", "2/3", 0.5]], "relaxed_in": "r²SCAN", "starting_structure": "a calculated one from the Open Quantum Materials Database"}, "values": {"filled_shells": {"Sc 3d": {"electrons_per_atom": 1.9, "centre_eV": -2.43, "lower_mark_eV": -6.7, "upper_mark_eV": -0.5}, "Ir 5d": {"electrons_per_atom": 8.1, "centre_eV": -3.12, "lower_mark_eV": -5.4, "upper_mark_eV": -1.3}, "Ge 4s": {"electrons_per_atom": 1.4, "centre_eV": -9.64, "lower_mark_eV": -11.0, "upper_mark_eV": -5.3}, "Ge 4p": {"electrons_per_atom": 3.1, "centre_eV": -3.67, "lower_mark_eV": -6.1, "upper_mark_eV": -0.9}}, "states_at_the_fermi_level_per_eV_per_atom": 0.28, "mean_states_per_eV_per_atom_in_ranges_from_the_fermi_level": {"−1.5 to 0 eV": 0.55, "−0.3 to 0 eV": 0.3, "0 to 0.3 eV": 0.28, "0 to 1.5 eV": 0.47}, "shares_at_the_fermi_level_percent": {"Sc 3d": 39, "Ir 5d": 35, "Ge 4p": 18, "Ge 4s": 1, "the rest": 7}, "states_at_the_fermi_level_per_eV_per_atom_of_its_element": {"Sc 3d": 0.33, "Ir 5d": 0.29, "Ge 4s": 0.011, "Ge 4p": 0.16}}, "ground_state": {"method": "r²SCAN", "program": "our DFT code", "energy_above_hull_meV_per_atom": 6, "magnetic_order": "none"}, "notes_on_the_results": {"notes": ["Within 1.5 eV of the Fermi level the density of states, per eV and atom and averaged over about 0.1 eV, is highest (0.87) at −1.10 eV. Within 1.5 eV of the Fermi level it is lowest (0.26) at +0.10 eV.", "The remaining notes are on the crystal's structure and ground state.", "The crystal lies 6 meV per atom above another structure of this formula, one from the Materials Project in space group Pnma."]}, "run_times": {"this_property": ["Our DFT code, r²SCAN single point with density of states (9 atoms, 324 k-points, 2,448-point k-mesh for the density of states): 24 s on 16 vCPUs (AMD EPYC)."]}}